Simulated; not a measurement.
{"formula": "ScMgSn3", "space_group": "Pbcm", "property": "plasma frequency and Fermi velocity", "method": {"name": "r²SCAN", "program": "The DFT code and BoltzTraP2 26.3.1", "known_error": "In our tests on 28 metals, its plasma frequencies missed the measured ones by 13% in the median and were mostly too high, most of all in the magnets Fe and FeSn, at 1.7 and 2.6 times the measured."}, "notes": ["BoltzTraP2 interpolated the bands from 10186 irreducible k-points. The sums over the Fermi surface are at 300 K, without spin–orbit coupling. The plasma frequency is Drude's, unscreened. All electrons are taken to have one mean free path λ, which isn't calculated. Correlations that make electrons heavier are left out.", "The remaining notes are on the crystal's structure and ground state.", "r²SCAN puts grey tin, the reference for Sn, about 0.1 eV per atom too far below white tin, the metal (against the real difference in Mehl et al., arXiv:2010.07168). So a metal's formation energy can be about 0.1 eV too high for each Sn atom, as our fit to measured intermetallics also finds, with a wide scatter. That changes its energy above the hull only where elemental Sn is a competing phase."], "values": {"plasma_frequency_eV": 4.31, "rms_fermi_velocity_1e5_m_per_s": 5.99, "resistivity_times_mean_free_path_1e-16_ohm_m2": 17.5, "lowest_plasma_frequency_eV": 3.44, "highest_plasma_frequency_eV": 4.83, "resistivity_times_mean_free_path_along_best_axis_1e-16_ohm_m2": 14.9, "resistivity_times_mean_free_path_along_worst_axis_1e-16_ohm_m2": 24.9}, "structure": {"cell": {"a": 12.77, "b": 5.999, "c": 6.176}, "sites": [["Sc", "4d", 0.1855, 0.0054, 0.25], ["Mg", "4c", 0.3851, 0.25, 0], ["Sn", "4c", 0.9995, 0.25, 0], ["Sn", "4d", 0.2233, 0.5049, 0.25], ["Sn", "4d", 0.4112, 0.7992, 0.25]], "relaxed_in": "r²SCAN", "starting_structure": "a calculated one from the Alexandria database"}, "ground_state": {"method": "r²SCAN", "program": "dft", "energy_above_hull_meV_per_atom": 69, "magnetic_order": "none"}, "notes_on_the_results": {"notes": ["The plasma frequency is 4.83 eV along c, 4.52 along b and 3.44 along a, with a root mean square of 4.31. On their own k-mesh, these sums have 0.47 states per eV and atom at the Fermi level.", "The resistivity times λ is 14.9 × 10⁻¹⁶ Ω m² along c, 15.7 along b and 24.9 along a, with a harmonic mean of 17.5."]}, "run_times": {"this_property": ["r²SCAN single point with band energies, 21 runs (20 atoms, 100 k-points): from 16 s (bands at 216 k-points) to 5.3 min (bands at 1,455 k-points) on 16 vCPUs, summing to 51 min.", "BoltzTraP2, band interpolation and Boltzmann transport, 5 runs (20 atoms, 10 bands): from 5 s (40 irreducible k-points) to 21 s (1,397 irreducible k-points) on 4 vCPUs (AMD EPYC), summing to 47 s.", "BoltzTraP2, band interpolation and Boltzmann transport, 2 runs (20 atoms, 10 bands): 52 s (3,728 irreducible k-points) and 8.4 min (10,186 irreducible k-points) on 32 vCPUs.", "Together these used 19 vCPU-hours."]}}